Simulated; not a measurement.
{"series": "N₂ through sheets with two chalcogen vacancies, one in each face and as close as they can be", "what_changes": "the sheet", "about": "These values are gathered from the members' own records, and the series may have further members that aren't given here. A pair of members is compared in the methods that have both. The methods disagree on it if two put it in opposite orders, each by more than any stated margin, and it's otherwise too close to tell if one is within that margin. Signs are counted likewise. A percentage is null where the mean size is within the margin. Agreement between methods doesn't show that they're right.", "quantities": [{"quantity": "the highest saddle on the lowest way through that was found, over the free gas and the empty sheet (negative where it's no barrier to a molecule that comes from the gas), in eV", "methods_and_checks": ["Plane-wave PAW DFT in VASP 6.6.1, on a neutral, free-standing sheet. r²SCAN+rVV10 (in TaS₂ and NbS₂, rev-vdW-DF2) relaxed the minima and paths, which the learned potential PET-MAD-S 1.6 proposed, and the other functionals are single points at its structures. Energies are static, with no zero-point terms. This kind missed four of its five marks against measurements, in r²SCAN+rVV10, one of them only for want of two rates. The barriers out of bilayer silica's cage for Ar, Kr and Xe are 1% under, 11% over and 22% over those that we infer from release temperatures on Ru (Zhong et al., Adv. Funct. Mater. 29, 1806583), so their rise from Ar to Xe is 57% too steep. Ten wells on graphene are 19% deeper in all than values scaled from graphite's, and neon's twice as deep. Three wells' heights are within 4%. Of twelve measured limits on rates through perfect sheets, ten are met, and for two we have no rate. We found no measured barrier for a known vacancy, boundary or hole, so those are unchecked. The search can miss a lower path or minimum. Eight random cases were searched again, harder and from another seed: seven gave the same within 2 meV, and one a top 16% higher. In cells 1.8 times as large, three cases on graphene and h-BN had tops and wells within 7%. The other functionals are at the main one's lattice constant, so part of their spread is strain. In graphene and h-BN, RPBE gains about 0.8 eV for each Å by which the sheet's bonds lengthen in all, which can be most of a low barrier, and rev-vdW-DF2 a third of that. On the chalcogenides that turns the relaxations' noise into up to 0.01 eV, or all of helium's well. "], "members": [{"member": "monolayer 1H-MoS₂", "note": "The gas bonds to the opening on its way, so it may stay there, and block it or react further, instead of passing. The search met a minimum in which the gas has bonded to the sheet, 2.41 eV under the free gas in r²SCAN+rVV10, which includes any change in the sheet's own form.", "r²SCAN+rVV10": 0.74, "HSE06+D3(BJ)": 0.72, "rev-vdW-DF2": 0.72, "RPBE+D3(0)": 0.85}, {"member": "monolayer 1H-WS₂", "note": "The top isn't a saddle, but the lowest point nearby at which the states of 0 and 2 μB cross in r²SCAN+rVV10, so this path changes its total spin there, and no rate is given. Only those two were calculated there. Each functional's energy is the mean of the two, with the weights at which r²SCAN+rVV10's forces cancel, and the top's moments, gaps and charge are those of the state of 0 μB. The gas bonds to the opening on its way, so it may stay there, and block it or react further, instead of passing. On the way one of the gas's own bonds stretches to 1.6 Å, and then forms again. The search met a minimum in which the gas has broken, 2.50 eV under the free gas in r²SCAN+rVV10, which includes any change in the sheet's own form.", "r²SCAN+rVV10": 1.06, "HSE06+D3(BJ)": 1.16, "rev-vdW-DF2": 0.93, "RPBE+D3(0)": 1.24}], "agreement": {"margin": 0.05, "all methods": {"on_each_member's_sign": {"disagree": 0}, "on_each_pair's_order": {"agree": 1, "disagree": 0}}, "HSE06+D3(BJ) against r²SCAN+rVV10": {"on_each_member's_sign": {"disagree": 0}, "on_each_pair's_order": {"agree": 1, "disagree": 0}, "mean_difference": 0.04, "mean_absolute_difference_as_percent_of_the_mean_size": 6.7, "mean_absolute_difference_in_changes_between_members_as_percent_of_their_mean_size": 37.5}, "rev-vdW-DF2 against r²SCAN+rVV10": {"on_each_member's_sign": {"disagree": 0}, "on_each_pair's_order": {"agree": 1, "disagree": 0}, "mean_difference": -0.075, "mean_absolute_difference_as_percent_of_the_mean_size": 8.3, "mean_absolute_difference_in_changes_between_members_as_percent_of_their_mean_size": 34.4}, "RPBE+D3(0) against r²SCAN+rVV10": {"on_each_member's_sign": {"disagree": 0}, "on_each_pair's_order": {"agree": 1, "disagree": 0}, "mean_difference": 0.145, "mean_absolute_difference_as_percent_of_the_mean_size": 16.1, "mean_absolute_difference_in_changes_between_members_as_percent_of_their_mean_size": 21.9}}}, {"quantity": "the lowest unbonded minimum that was found at the opening before any hump of the way through, from above, over the free gas and the empty sheet (negative where it binds), in eV", "methods_and_checks": ["Plane-wave PAW DFT in VASP 6.6.1, on a neutral, free-standing sheet. r²SCAN+rVV10 (in TaS₂ and NbS₂, rev-vdW-DF2) relaxed the minima and paths, which the learned potential PET-MAD-S 1.6 proposed, and the other functionals are single points at its structures. Energies are static, with no zero-point terms. This kind missed four of its five marks against measurements, in r²SCAN+rVV10, one of them only for want of two rates. The barriers out of bilayer silica's cage for Ar, Kr and Xe are 1% under, 11% over and 22% over those that we infer from release temperatures on Ru (Zhong et al., Adv. Funct. Mater. 29, 1806583), so their rise from Ar to Xe is 57% too steep. Ten wells on graphene are 19% deeper in all than values scaled from graphite's, and neon's twice as deep. Three wells' heights are within 4%. Of twelve measured limits on rates through perfect sheets, ten are met, and for two we have no rate. We found no measured barrier for a known vacancy, boundary or hole, so those are unchecked. The search can miss a lower path or minimum. Eight random cases were searched again, harder and from another seed: seven gave the same within 2 meV, and one a top 16% higher. In cells 1.8 times as large, three cases on graphene and h-BN had tops and wells within 7%. The other functionals are at the main one's lattice constant, so part of their spread is strain. In graphene and h-BN, RPBE gains about 0.8 eV for each Å by which the sheet's bonds lengthen in all, which can be most of a low barrier, and rev-vdW-DF2 a third of that. On the chalcogenides that turns the relaxations' noise into up to 0.01 eV, or all of helium's well. "], "members": [{"member": "monolayer 1H-MoS₂", "r²SCAN+rVV10": -0.145, "HSE06+D3(BJ)": -0.202, "rev-vdW-DF2": -0.137, "RPBE+D3(0)": -0.154}, {"member": "monolayer 1H-WS₂", "r²SCAN+rVV10": -0.149, "HSE06+D3(BJ)": -0.206, "rev-vdW-DF2": -0.148, "RPBE+D3(0)": -0.177}], "agreement": {"margin": 0.02, "all methods": {"on_each_member's_sign": {"disagree": 0}, "on_each_pair's_order": {"agree": 0, "disagree": 0, "too_close_to_tell": 1}}, "HSE06+D3(BJ) against r²SCAN+rVV10": {"on_each_member's_sign": {"disagree": 0}, "on_each_pair's_order": {"agree": 0, "disagree": 0, "too_close_to_tell": 1}, "mean_difference": -0.057, "mean_absolute_difference_as_percent_of_the_mean_size": 38.8, "mean_absolute_difference_in_changes_between_members_as_percent_of_their_mean_size": null}, "rev-vdW-DF2 against r²SCAN+rVV10": {"on_each_member's_sign": {"disagree": 0}, "on_each_pair's_order": {"agree": 0, "disagree": 0, "too_close_to_tell": 1}, "mean_difference": 0.0045, "mean_absolute_difference_as_percent_of_the_mean_size": 3.1, "mean_absolute_difference_in_changes_between_members_as_percent_of_their_mean_size": null}, "RPBE+D3(0) against r²SCAN+rVV10": {"on_each_member's_sign": {"disagree": 0}, "on_each_pair's_order": {"agree": 0, "disagree": 0, "too_close_to_tell": 1}, "mean_difference": -0.0185, "mean_absolute_difference_as_percent_of_the_mean_size": 12.6, "mean_absolute_difference_in_changes_between_members_as_percent_of_their_mean_size": null}}}]}